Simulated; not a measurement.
{"subject": "a clean grain boundary", "material": "Rh (fcc)", "boundary": "Σ65 (810)[001] symmetric tilt boundary", "method": "Plane-wave PAW DFT in our DFT code, at 0 K, without vibrations or spin–orbit coupling. The cell is a periodic bicrystal of 110 atoms, with two equivalent boundaries about 13 Å apart. r²SCAN relaxed its atoms (to 0.01 eV/Å, from a shaken start in place of the program's test for saddles) and its third vector, with the other two held at r²SCAN's bulk lattice. The boundary's energy is the bicrystal's excess over the perfect crystal, on the same k-points in the plane. The work of separation is the energy to part one boundary into two faces in the same repeat, so it has no plastic work and no larger reconstruction. The faces are as the cut leaves them, and may keep part of the boundary. r²SCAN relaxed the faces on a coarser mesh, and their energy is on the bicrystal's. The values in PBEsol and RPBE are single points on r²SCAN's structures, scaled evenly to each method's own bulk volume. The bicrystal's mesh has 64 k-points, a Gaussian smearing of 0.15 eV is extrapolated to none, and the smooth cutoff's middle is 450 eV in r²SCAN, 450 eV in PBEsol and 450 eV in RPBE. The search for lower electronic states was on for these energies.", "search": "Potentials only proposed the structures. 724 trials, many with annealing, varied the grains' slide and the boundary's number of atoms, in repeats of up to 2 coincidence cells. Most ran on the learned potential NEP89, and the learned potential PET-MAD ranked the best. The first two searches, which were independent, ended on the same energy. r²SCAN relaxed 5 candidates, and this is the lowest that ended soundly, or the simplest within 0.003 J/m² plus 0.7% of it. The cut is the weakest that the potential found among 93 flat and wavy ones, with the two weakest compared in r²SCAN.", "lab_check": "This sort missed its lab check, of clean boundaries in metals. The median of three of our higher-energy boundaries stood for a polycrystal. The energies were measured hot, and ours are at 0 K. Works of separation are unchecked.", "our_tests": "These are of samples from all our crystals. Of 62 boundaries searched again, about three times as long and from other seeds, 4 fell by 3 to 5% in energy and no other by over 1%. In 30, grains 1.7 times as thick changed the energy by 1.3% on average (at most 6.5%), and the excess volume by 0.03 Å (10% of its mean). Relaxing 13 again, with no symmetry and the program's own tolerances and test for saddles, left 12 within 0.5%, while one grain of the other transformed. On six, VASP's r²SCAN was within 3% of our DFT code's in the work of separation, and in the energy within 4%, or 0.003 J/m² for a twin of 0.02.", "geometry": {"relation": "The upper grain is the lower one turned by 180° about the boundary's normal.", "disorientation_deg": 14.2, "lower_grain's_directions": {"x": "[001]", "y": "[1-80]"}, "r²SCAN_lattice_constants_A": [3.801, 3.801, 3.801], "in_series": ["symmetric tilt about [001], at 14.2° (the tilt angle, which is 0° on (100))"]}, "boundary_energy_J_m2": {"r²SCAN": 1.513, "PBEsol": 1.657, "RPBE": 1.356}, "work_of_separation_J_m2": {"r²SCAN": 3.96, "PBEsol": 4.23, "RPBE": 3.08}, "agreement": "The methods agree on the sign of the boundary's energy, and span 20% of r²SCAN's value. The methods agree on the sign of the work of separation, and span 29% of r²SCAN's value.", "r²SCAN_form": {"about": "A bond joins atoms within 3.24 Å. An atom is disturbed if its nearest shells, of twelve or more atoms, lie, as a root mean square, over a tenth of the shortest bond from their places in either grain. A hole's radius is the distance from its middle to the nearest nucleus. Counts are for one boundary.", "excess_volume_A3_per_A2": 0.27, "repeat_in_coincidence_cells": 1, "repeat's_area_A2": 58.2, "the_boundary's_plane_is": "no mirror or glide plane", "disturbed_atoms_per_nm2": 25.8, "net_bonds_missing_per_nm2": 15.5, "bonds_cut_in_separation_per_nm2": 42.9, "shortest_distances_A": {"bicrystal": {"Rh–Rh": 2.31}, "bulk": {"Rh–Rh": 2.69}}, "roomiest_hole's_radius_A": {"bicrystal": 2.33, "bulk": 1.9}}, "r²SCAN_sites": {"about": "The 12 most disturbed of the boundary's unlike sites, and then the bulk's.", "columns": ["element", "height_over_the_boundary_A", "in_each_repeat", "bonds", "shortest_bond_A", "mean_bond_A", "voronoi_volume_A3", "bader_charge_e"], "rows": [["Rh", 1.07, 1, 9, 2.31, 2.64, 14.9, -0.03], ["Rh", -1.24, 1, 9, 2.31, 2.61, 14.4, -0.01], ["Rh", -1.41, 1, 10, 2.53, 2.65, 14.9, 0.0], ["Rh", 1.22, 1, 10, 2.55, 2.66, 15.3, 0.01], ["Rh", -0.08, 1, 10, 2.53, 2.55, 12.8, -0.03], ["Rh", -0.32, 1, 11, 2.72, 2.88, 17.7, 0.01], ["Rh", 1.57, 1, 11, 2.54, 2.65, 14.0, 0.0], ["Rh", -1.75, 1, 11, 2.54, 2.65, 13.9, 0.0], ["Rh", -0.08, 1, 12, 2.72, 2.8, 15.5, 0.0], ["Rh", 2.39, 1, 10, 2.51, 2.7, 15.0, 0.01], ["Rh", 2.79, 1, 11, 2.58, 2.66, 14.0, -0.01], ["Rh", -0.08, 1, 12, 2.61, 2.65, 13.1, 0.0], ["Rh", "bulk", null, 12, 2.69, 2.69, 13.7, 0.0]]}, "r²SCAN_other_forms": [{"repeat_in_coincidence_cells": 1, "boundary_energy_J_m2": 1.537, "excess_volume_A3_per_A2": 0.3}, {"repeat_in_coincidence_cells": 2, "boundary_energy_J_m2": 1.596, "excess_volume_A3_per_A2": 0.3}], "r²SCAN_structure": {"about": "The relaxed bicrystal, in Cartesian Å. One boundary lies at z = 13.23, and the other at about 0.", "cell": [[3.801, 0.0, 0.0], [1.9, 15.321, 0.0], [0.0, 0.0, 26.468]], "atoms": ["Rh 0.95 7.01 1.07", "Rh 2.85 5.17 1.22", "Rh 0.95 3.26 1.57", "Rh 2.85 1.26 1.77", "Rh 2.85 14.69 1.82", "Rh 4.75 12.79 1.87", "Rh 2.85 10.88 1.93", "Rh 4.75 9.14 2.39", "Rh 2.85 7.25 2.79", "Rh 0.95 5.34 3.10", "Rh 2.85 3.45 3.37", "Rh 0.95 1.53 3.57", "Rh 4.75 14.90 3.72", "Rh 2.85 13.02 3.83", "Rh 4.75 11.20 4.04", "Rh 2.85 9.36 4.31", "Rh 0.95 7.47 4.65", "Rh 2.85 5.57 4.95", "Rh 0.95 3.68 5.23", "Rh 2.85 1.78 5.42", "Rh 2.85 15.19 5.58", "Rh 4.75 13.31 5.77", "Rh 2.85 11.43 5.97", "Rh 4.75 9.55 6.22", "Rh 2.85 7.67 6.54", "Rh 0.95 5.79 6.85", "Rh 2.85 3.91 7.10", "Rh 0.95 2.04 7.30", "Rh 2.85 0.15 7.48", "Rh 2.85 13.57 7.65", "Rh 4.75 11.67 7.83", "Rh 2.85 9.76 8.12", "Rh 4.75 7.86 8.43", "Rh 2.85 5.98 8.77", "Rh 0.95 4.14 9.04", "Rh 2.85 2.31 9.23", "Rh 0.95 0.43 9.35", "Rh 4.75 13.81 9.49", "Rh 2.85 11.89 9.69", "Rh 4.75 10.01 9.95", "Rh 2.85 8.09 10.29", "Rh 0.95 6.20 10.75", "Rh 2.85 4.40 11.09", "Rh 0.95 2.52 11.19", "Rh 2.85 0.63 11.25", "Rh 2.85 14.07 11.29", "Rh 4.75 12.09 11.48", "Rh 2.85 10.19 11.83", "Rh 4.75 8.41 11.99", "Rh 2.85 6.54 12.92", "Rh 2.85 12.34 13.15", "Rh 0.95 4.60 13.15", "Rh 0.95 0.70 13.15", "Rh 2.85 2.64 13.15", "Rh 4.75 14.13 13.15", "Rh 4.75 8.31 14.30", "Rh 2.85 10.15 14.46", "Rh 4.75 12.06 14.80", "Rh 2.85 14.06 15.01", "Rh 2.85 0.63 15.06", "Rh 0.95 2.53 15.11", "Rh 2.85 4.44 15.17", "Rh 0.95 6.18 15.63", "Rh 2.85 8.07 16.02", "Rh 4.75 9.98 16.33", "Rh 2.85 11.87 16.60", "Rh 4.75 13.79 16.81", "Rh 0.95 0.42 16.95", "Rh 2.85 2.30 17.07", "Rh 0.95 4.12 17.27", "Rh 2.85 5.96 17.54", "Rh 4.75 7.85 17.88", "Rh 2.85 9.75 18.19", "Rh 4.75 11.64 18.46", "Rh 2.85 13.54 18.65", "Rh 2.85 0.13 18.81", "Rh 0.95 2.01 19.00", "Rh 2.85 3.89 19.20", "Rh 0.95 5.77 19.46", "Rh 2.85 7.65 19.77", "Rh 4.75 9.54 20.08", "Rh 2.85 11.41 20.33", "Rh 4.75 13.28 20.53", "Rh 2.85 15.17 20.71", "Rh 2.85 1.75 20.88", "Rh 0.95 3.65 21.06", "Rh 2.85 5.56 21.35", "Rh 0.95 7.46 21.66", "Rh 2.85 9.34 22.01", "Rh 4.75 11.18 22.28", "Rh 2.85 13.01 22.47", "Rh 4.75 14.89 22.58", "Rh 0.95 1.51 22.72", "Rh 2.85 3.43 22.92", "Rh 0.95 5.31 23.18", "Rh 2.85 7.23 23.52", "Rh 4.75 9.13 23.99", "Rh 2.85 10.92 24.33", "Rh 4.75 12.80 24.42", "Rh 2.85 14.69 24.48", "Rh 2.85 1.26 24.53", "Rh 0.95 3.23 24.72", "Rh 2.85 5.13 25.06", "Rh 0.95 6.91 25.23", "Rh 2.85 8.78 26.15", "Rh 2.85 2.98 26.38", "Rh 4.75 10.72 26.39", "Rh 4.75 14.62 26.39", "Rh 2.85 12.68 26.39", "Rh 0.95 1.19 26.39"]}, "notes_on_the_results": {"doubts": ["In r²SCAN the cleaved cell is spin-polarised."]}, "run_times": ["search for the boundary's low forms, on the learned potential NEP89 (in LAMMPS) and the learned potential PET-MAD, 2 runs: 489 to 545 s each on 16 vCPUs (AMD EPYC).", "r²SCAN relaxation of the bulk, in our DFT code (1 atoms): 15 s on 16 vCPUs (AMD EPYC).", "r²SCAN relaxation of one form of the boundary, with single points of it and of the perfect crystal, in our DFT code, 3 runs (106 to 110 atoms): 584 to 709 s each on 16 vCPUs (AMD EPYC).", "r²SCAN relaxation of one form of the boundary, with single points of it and of the perfect crystal, in our DFT code, 2 runs (212 atoms): 859 to 999 s each on 32 vCPUs (AMD EPYC).", "r²SCAN single points of the bicrystal and the perfect crystal, in our DFT code, 3 runs (106 to 212 atoms): 1,549 to 4,221 s each on 32 vCPUs (AMD EPYC, Intel Xeon).", "search for the weakest cut, on the learned potential PET-MAD (110 atoms): 154 s on 16 vCPUs (AMD EPYC).", "r²SCAN relaxation and single point of the cleaved cell, in our DFT code, 2 runs (110 atoms): 4,770 to 7,505 s each on 32 vCPUs (AMD EPYC).", "PBEsol relaxation of the bulk, in our DFT code (1 atoms): 12 s on 16 vCPUs (AMD EPYC).", "PBEsol single points of the bicrystal and the perfect crystal, in our DFT code (56 atoms): 1,707 s on 16 vCPUs (Intel Xeon).", "PBEsol single point of the cleaved cell, in our DFT code (110 atoms): 671 s on 32 vCPUs (AMD EPYC).", "RPBE relaxation of the bulk, in our DFT code (1 atoms): 13 s on 16 vCPUs (AMD EPYC).", "RPBE single points of the bicrystal and the perfect crystal, in our DFT code (110 atoms): 1,485 s on 16 vCPUs (AMD EPYC).", "RPBE single point of the cleaved cell, in our DFT code (110 atoms): 930 s on 32 vCPUs (AMD EPYC).", "r²SCAN single points of the bicrystal and the perfect crystal, in our DFT code, in which at least one calculation stopped for want of memory: 2,147 s on 32 vCPUs (AMD EPYC)."]}